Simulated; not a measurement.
{"formula": "MnInCr2O6", "space_group": "P1", "property": "lattice thermal conductivity", "of": {"temperature_K": 600}, "method": {"name": "the phonons' Boltzmann equation with three-phonon, four-phonon and isotope scattering but none by spins, and wave-like tunnelling between branches, on forces from r²SCAN+U", "program": "The DFT code, phono3py 4.13 and FourPhonon 1.3, with our own scripts for the force constants", "known_error": "In our test of r²SCAN near 300 K on 44 crystals that are bonded in three dimensions, it lay typically 13% above single crystals' measured values and 50% above polycrystals', and one in ten was off by a factor of 2. None of those was a metal or a magnet, or held hydrogen."}, "notes": ["The crystal is taken as perfectly ordered, and any mixing of its elements on one kind of site, as in a solid solution, would usually lower the conductivity, and greatly if their masses differ widely.", "The conductivity is a mean over directions, for the perfect lattice as it is at 0 K, whether or not that survives to this temperature.", "The force constants were fitted to the forces in 142 randomly displaced supercells, with Born charges found by perturbation theory with PBEsol+U, on the crystal as relaxed in that, with a U of 2.8 eV on Cr and 3.9 eV on Mn.", "The forces are those of the antiferromagnetic state that was calculated, at 0 K. Heat that the spins carry is left out, and so is their scattering of phonons. That scattering would lower the lattice's part, above all where the spins are disordered. In our test at 300 K, MnF₂, MnO and MnTe, and NiO and Fe₂O₃ with a U, came out at 0.7 to 1.4 times their measured conductivities, but Cr₂O₃ at 3.4 times.", "The strongest bonds set the cubic forces' share, which says little of a loosely held atom.", "The carriers' medians are weighted by the heat that each mode carries, and that of the free path needn't be the product of the other two. These medians follow whichever modes still carry the heat, so more scattering can raise them.", "Branches are counted from the lowest at each wavevector.", "The phonons' mesh has 1,089 wavevectors, and a listed mode's share of the heat is that of all its equivalent wavevectors together. The modes nearest Γ also stand for the longer waves that the mesh misses, so their shares, and those of the lowest frequencies, depend on the mesh.", "Tunnelling between branches is in the conductivity, and is left out of the shares of the heat and of the medians.", "An element's sites are numbered in the order in which the structure lists them.", "The heat capacity and the diffusivity too are the vibrations' alone.", "Wavevectors q are in the reciprocal axes of the conventional cell.", "The remaining notes are on the crystal's structure and ground state.", "In our tests on oxides, the gap in r²SCAN with a U missed measured ones by 0.5 eV on average, and was about as often too wide as too narrow.", "r²SCAN+U can choose the wrong magnetic order, or give one to a crystal that really has none."], "values": {"conductivity_W_per_m_K": 4.9, "conductivity_by_axis_W_per_m_K": {"a": 5.1, "b": 4.8, "c": 5.2}, "principal_conductivities_W_per_m_K": [4.4, 4.8, 5.5], "isotopically_pure_conductivity_W_per_m_K": 4.9, "conductivity_in_100_nm_grains_W_per_m_K": 3.5, "conductivity_by_axis_within_one_100_nm_grain_W_per_m_K": {"a": 3.6, "b": 3.5, "c": 3.6}, "frequency_below_which_heat_is_carried_in_100_nm_grains_cm-1": {"50%": 89, "90%": 284}, "percent_of_heat_by_the_lowest_three_branches_in_100_nm_grains": 79, "lattice_thermal_diffusivity_mm2_per_s": 1.3, "isochoric_heat_capacity_MJ_per_m3_K": 3.63, "heat_carriers": {"median_free_path_nm": 31, "median_speed_km_per_s": 3.7, "median_lifetime_ps": 7.1, "percent_of_heat_capacity_that_carries_half_the_heat": 0.4}, "frequency_below_which_heat_is_carried_cm-1": {"50%": 70, "90%": 245}, "percent_of_heat_by_frequency_cm-1": {"0 to 50": 21, "50 to 100": 49, "100 to 150": 15, "150 to 200": 2, "200 to 250": 3, "250 to 300": 3, "300 to 350": 2, "over 350": 4}, "percent_of_heat_by_branch": {"1": 26, "2": 30, "3": 30, "4": 1, "5": 1, "6": 2, "7 to 30": 11}, "modes_that_carry_the_most_heat": [{"branch": 3, "at": "q = (0, 0, 1/9)", "equivalent_wavevectors": 2, "frequency_cm-1": 56, "speed_km_per_s": 6.7, "lifetime_ps": 32, "percent_of_heat": 4.5}, {"branch": 3, "at": "q = (1/11, 1/11, 1/9)", "equivalent_wavevectors": 2, "frequency_cm-1": 60, "speed_km_per_s": 7.4, "lifetime_ps": 20, "percent_of_heat": 3.4}, {"branch": 3, "at": "q = (1/11, 0, 0)", "equivalent_wavevectors": 2, "frequency_cm-1": 52, "speed_km_per_s": 7.2, "lifetime_ps": 18, "percent_of_heat": 2.7}, {"branch": 3, "at": "q = (0, 1/11, 0)", "equivalent_wavevectors": 2, "frequency_cm-1": 54, "speed_km_per_s": 7.4, "lifetime_ps": 14, "percent_of_heat": 2.3}, {"branch": 2, "at": "q = (1/11, 1/11, 0)", "equivalent_wavevectors": 2, "frequency_cm-1": 31, "speed_km_per_s": 3.8, "lifetime_ps": 47, "percent_of_heat": 2.0}, {"branch": 2, "at": "q = (0, 1/11, 1/9)", "equivalent_wavevectors": 2, "frequency_cm-1": 35, "speed_km_per_s": 4.0, "lifetime_ps": 37, "percent_of_heat": 1.6}, {"branch": 2, "at": "q = (1/11, 0, 1/9)", "equivalent_wavevectors": 2, "frequency_cm-1": 38, "speed_km_per_s": 4.1, "lifetime_ps": 34, "percent_of_heat": 1.6}, {"branch": 1, "at": "q = (0, 1/11, 1/9)", "equivalent_wavevectors": 2, "frequency_cm-1": 32, "speed_km_per_s": 3.6, "lifetime_ps": 41, "percent_of_heat": 1.6}], "heat_capacity_weighted_anharmonic_linewidth_percent_of_frequency": 3.0, "cubic_forces_at_classical_thermal_displacements_percent_of_harmonic": 21, "four_phonon_percent_of_heat_carrying_phonons_scattering": 5, "tunnelling_percent_of_conductivity": 11}, "structure": {"cell": {"a": 5.104, "b": 5.131, "c": 5.41, "alpha": 62.08, "beta": 63.43, "gamma": 61.38}, "sites": [["Mn", "1a", 0, 0, 0], ["In", "1a", 0.491, 0.4871, 0.5351], ["Cr", "1a", 0.2044, 0.2034, 0.3921], ["Cr", "1a", 0.6962, 0.6982, 0.908], ["O", "1a", 0.0674, 0.4019, 0.7084], ["O", "1a", 0.2999, 0.9269, 0.1764], ["O", "1a", 0.4313, 0.8316, 0.6691], ["O", "1a", 0.5749, 0.3242, 0.1839], ["O", "1a", 0.8312, 0.0683, 0.6983], ["O", "1a", 0.9254, 0.5991, 0.182]], "relaxed_in": "r²SCAN+U (U = 1.7 eV on Mn and 1 eV on Cr)", "starting_structure": "a calculated one from the Alexandria database"}, "ground_state": {"method": "r²SCAN+U", "program": "dft", "energy_above_hull_meV_per_atom": 69, "magnetic_order": "antiferromagnetic"}, "notes_on_the_results": {"notes": ["The direction of the lowest principal value lies 32° from the normal to b and c.", "The conductivity would be 5% higher without four-phonon scattering, and unchanged in the relaxation-time approximation.", "Our own correction for the longest sound waves, which phono3py's mesh samples poorly, gives 15% of the conductivity.", "The grains' walls are taken to scatter every phonon. The conductivity in grains includes 0.53 W/(m K) of tunnelling, which was calculated again with the walls' scattering added to the modes' widths. The values by axis within one grain include tunnelling.", "Tunnelling isn't calculated again for the mean values without four-phonon scattering and with one isotope of each element, but is held at 0.53 W/(m K).", "By the fitted force constants, the lowest optical mode at Γ is 163 cm⁻¹, with 59% of its kinetic energy on In, 18% on Cr (18% on Cr1), 12% on Mn and 10% on O; and the lowest mode of the waves that double the cell, at q = (0, 1/2, 1/2), is 103 cm⁻¹, with 69% of its kinetic energy on In, 13% on Cr and 12% on O. A mode can be low because its atoms are heavy, so these shares needn't show which atom is held most loosely.", "A separate calculation of its harmonic spectrum, by frozen waves, found no imaginary mode at its own wavevectors."]}, "run_times": {"this_property": ["Drawing of randomly displaced supercells: 4 s on 4 vCPUs (Intel Xeon).", "r²SCAN+U single point, 146 runs (spin-polarised): from 18 s (60 atoms, 2×2×2 k-mesh) to 3.6 min (100 atoms, 18 k-points) on 16 vCPUs, summing to 3.0 h.", "PBEsol+U single point, 4 runs (20 atoms, spin-polarised): from 18 s (24 k-points, light settings) to 38 s (48 k-points) on 4 vCPUs (Intel Xeon), summing to 1.8 min.", "PBEsol+U single point, 2 runs (20 atoms, spin-polarised): 39 s (192 k-points) and 79 s (196 k-points) on 16 vCPUs (Intel Xeon).", "PBEsol+U search for the lowest filling of the orbitals, 2 runs (20 atoms, 18 k-points, spin-polarised, light settings): 18 to 26 s each on 4 vCPUs (Intel Xeon).", "PBEsol+U relaxation (20 atoms, 108 k-points, spin-polarised, 6 steps): 42 s on 16 vCPUs (Intel Xeon).", "PBEsol+U single point with band energies, 3 runs (20 atoms, 196 k-points, spin-polarised): from 65 s (bands at 30 k-points) to 1.7 min (bands at 348 k-points) on 16 vCPUs, summing to 4.2 min.", "PBEsol+U DFPT permittivity and Born charges with their ground state (20 atoms, 108 k-points, further k-points of its own for the field's response, spin-polarised): 3.6 min on 16 vCPUs (Intel Xeon).", "phono3py and FourPhonon, phonon Boltzmann transport with three-phonon scattering and randomly sampled four-phonon processes, after a fit of force constants to given forces (10 atoms, 1,089 three-phonon q-points): 22 min on 16 vCPUs (AMD EPYC).", "Together these used 57 vCPU-hours."]}}